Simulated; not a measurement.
{"material": "amorphous Si₈₄Mg₁₆ oxynitride with 30% N", "nominal_atomic_percent": {"Mg": 6.15, "N": 18.46, "O": 43.08, "Si": 32.31}, "how_its_cells_were_made": "The learned potential PET-MAD-S 1.6 cooled 6 melts of about 98 atoms (starting temperature 3900 to 4200 K) at 85 to 92 K/ps, with its pressure corrected to DFT's, to 45% of their starting temperature, and then to 300 K in a few ps. VASP, in r²SCAN+rVV10 without spin, then relaxed each glass's atoms and volume at 0 K. Springs kept the hot anions from pairing. So fast a quench leaves more disorder than a real glass has, and the composition may really crystallise or unmix.", "cell": "Number 6 of 6. One cell's values scatter about the glass's.", "atoms_in_the_cell": {"Mg": 6, "N": 18, "O": 41, "Si": 31}, "structure": {"method": "A learned potential's quench, last relaxed in r²SCAN+rVV10 by our DFT code.", "cubic_cell_side_angstrom": 10.365, "positions_angstrom": {"Mg": [[6.99, 7.51, 4.32], [4.24, 7.05, 5.39], [6.94, 4.11, 8.85], [0.51, 7.3, 5.32], [9.25, 5.65, 2.75], [1.19, 5.49, 0.4]], "N": [[2.78, 6.61, 10.07], [6.45, 9.19, 1.76], [2.03, 4.35, 2.3], [9.71, 3.6, 2.85], [8.16, 7.73, 0.06], [2.85, 7.02, 2.45], [5.54, 8.81, 5.75], [5.35, 7.15, 0.38], [4.19, 9.16, 3.47], [8.21, 3.14, 10.22], [7.29, 8.79, 8.03], [4.38, 3.22, 3.41], [1.76, 0.82, 9.82], [6.88, 6.12, 8.59], [7.2, 3.11, 4.15], [3.58, 2.77, 0.57], [4.47, 7.49, 8.01], [5.66, 0.74, 3.48]], "O": [[0.08, 5.09, 9.17], [2.75, 3.15, 8.51], [5.09, 10.23, 8.22], [5.21, 3.93, 5.84], [1.84, 0.94, 4.56], [9.23, 9.03, 2.06], [9.73, 1.11, 3.79], [2.42, 7.89, 4.9], [0.12, 9.29, 4.79], [8.75, 7.63, 5.31], [0.5, 8.73, 0.14], [3.14, 5.33, 4.63], [5.34, 2.51, 8.68], [9.82, 10.09, 8.62], [7.47, 6.78, 2.47], [3.83, 0.21, 1.24], [1.71, 6.65, 7.61], [10.21, 6.55, 1.33], [1.89, 1.06, 7.18], [0.45, 3.5, 0.4], [4.12, 0.74, 5.72], [4.4, 5.14, 1.51], [8.66, 3.92, 7.95], [2.77, 3.03, 5.71], [7.46, 1.11, 8.02], [1.53, 9.5, 2.8], [9.5, 2.97, 5.54], [10.31, 5.34, 6.49], [8.73, 10.28, 6.28], [5.86, 5.95, 4.58], [2.06, 8.94, 8.5], [0.16, 2.52, 8.45], [6.24, 2.76, 1.67], [7.84, 5.01, 5.82], [7.8, 9.58, 3.99], [6.47, 0.91, 10.34], [8.16, 1.04, 1.83], [1.56, 1.74, 2.0], [4.77, 4.81, 9.2], [0.6, 6.07, 3.86], [9.49, 7.24, 8.13]], "Si": [[3.82, 6.61, 1.04], [9.1, 4.23, 6.44], [0.69, 0.14, 3.82], [0.91, 9.74, 9.34], [5.02, 10.04, 2.25], [5.34, 6.41, 9.14], [7.89, 9.9, 2.38], [8.38, 10.14, 7.83], [6.53, 4.53, 5.01], [2.67, 1.29, 0.83], [1.64, 1.94, 8.51], [2.67, 8.45, 3.38], [3.87, 3.87, 4.91], [0.72, 3.21, 1.98], [2.66, 1.42, 5.82], [4.93, 10.06, 4.76], [9.66, 3.52, 9.42], [6.83, 7.58, 1.17], [0.22, 6.08, 7.92], [6.04, 1.02, 8.81], [8.9, 9.21, 5.13], [5.92, 2.4, 3.23], [5.61, 8.84, 7.47], [9.01, 2.64, 4.01], [7.95, 7.38, 8.76], [4.08, 3.35, 9.38], [2.78, 7.48, 8.62], [2.08, 5.73, 3.35], [9.64, 7.98, 0.88], [7.4, 2.04, 0.77], [3.66, 3.8, 1.95]]}}, "density": {"method": "The volume that VASP's r²SCAN+rVV10 gave after the learned potential's quench.", "known_error": "It was 4% from the measured density (root mean square) in 45 oxide glasses and dense films.", "g_per_cm3": 2.87}, "thermal_conductivity": {"method": "Calculated by the harmonic theory of Allen and Feldman, in r²SCAN+rVV10 without spin, by our plane-wave PAW DFT code. That relaxed the cell's atoms again at its volume, to 0.003 eV/Å, and found its force constants by perturbation theory, at 500 eV and Γ. They were interpolated to 4×4×4 wavevectors, with the long-ranged forces of the Born charges. A mode's diffusivity sums its couplings to the others by the heat flux, and we gave that sum's delta function a Gaussian's standard deviation of 1.6 meV, which is four spacings of the lower half of the modes. The modes have Bose–Einstein statistics, and the structure is frozen at every temperature. Anharmonicity, the long free paths of sound waves, any electrons' heat and a film's interfaces are left out.", "known_error": "It usually reads low, and it failed its check on films. For about 55 bulk oxide glasses at room temperature, it gave a median 0.8 of the measured value, and 0.65 to 1.1 for eight in ten. About a quarter of those were measured as diffusivities, which we multiplied by our own heat capacities. For 19 oxide and nitride films the median was 0.8 too, but that range was 0.5 to 1.6, and it predicted the changes between one laboratory's films no better than assuming none. In–Zn and In–Ga–Zn oxides read 0.45 to 0.75, and no oxide of Hf or Zr could be checked. Other temperatures are nearly unchecked, and the cold values can be much lower still, as Si₃N₄'s was at 100 K.", "at_300_k_w_per_m_k": 1.21, "along_x_y_and_z_at_300_k_w_per_m_k": [1.35, 1.16, 1.11], "by_temperature_w_per_m_k": {"100 K": 0.506, "150 K": 0.77, "200 K": 0.963, "250 K": 1.1, "300 K": 1.21, "400 K": 1.35, "500 K": 1.43, "600 K": 1.48}}, "dielectric_response": {"method": "Perturbation theory in r²SCAN+rVV10 by our DFT code, on a shifted 2×2×2 mesh, with the ions' part from the harmonic modes at Γ. One soft mode can dominate that part in a cell.", "known_error": "These weren't themselves checked against measurements. In 356 oxide cells both constants were a median 2% above those of a method in VASP, whose static constant erred by about 25% against measured oxides. That one was 1.6 to 1.8 times too high for five of nine films with much La or Zr, and only 0.4 to 0.6 of the four highest measured constants, those of Nb₂O₅, SrTa₂O₆, LaLuO₃ and a bismuth borate.", "electronic_dielectric_constant": 2.97, "static_dielectric_constant": 6.7, "mean_born_charges_e": {"Mg": 2.1, "N": -2.19, "O": -1.81, "Si": 3.26}}, "run_times": ["r²SCAN+rVV10 relaxation, perturbation theory with a field and Allen–Feldman sums in our DFT code (96 atoms): 303 s on 16 vCPUs (AMD EPYC)."]}